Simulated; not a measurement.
{"fragment": "NO", "formula": "NO", "covered_by": "CO*, 8 in the cell, or 7.8 a nm²", "face": "Ir(111)", "about": "Part of a network of reactions for the thermal atomic layer deposition of Ir on itself. The slab was cut from the crystal at rev-vdW-DF2's lattice (a = 3.859 Å), and is 11.1 Å thick, with its lowest 67% of atoms held. In rev-vdW-DF2's tests of this slab with Cl, CO and an adatom, a finer k-mesh than the energies' moved an energy of adsorption by up to 0.02 eV (1.0%), a wider cell (where the site was the same) by 0.05 eV (2.3%), and more held layers by 0.06 eV (2.9%), where the percentages are of those energies' mean size.", "method": "Plane-wave PAW DFT in our DFT code. rev-vdW-DF2 made the structures and vibrations, from starts that learned potentials proposed, and r²SCAN+rVV10, optB88-vdW and RPBE are single points on those structures. optB88-vdW is close kin to rev-vdW-DF2, so their agreement shows little. RPBE has no dispersion, so it binds large fragments too weakly, to the slab and to each other. A star marks what is adsorbed. Energies are electronic, with no zero-point energy unless they say so. PET-MAD ran with D3 dispersion. The slab is Ir96, with its lowest 64 atoms held, in a cell of 1.03 nm² by 27.5 Å, with a dipole correction. Its k-mesh is 2×2 shifted for structures and 3×3 shifted for energies, which are extrapolated from a Gaussian smearing of 0.2 eV. Each energy had a search for lower electronic states. rev-vdW-DF2's also tested for a magnet, and the other methods have spin only where it found one. In a bond or a structure the slab's atoms are marked (s) and the layer's (l), and z is from the slab's highest atom under the layer alone. Atoms count as bonded within 1.22 times the sum of their covalent radii plus 0.1 Å, and hollows of different stacking aren't told apart. Wavenumbers are with the slab held still, so by the reduced mass the stretch of a bond to one of its atoms is too low, by up to about half where that atom is much the lighter. The layer is held still too, so the stretch of a heavy atom's bond to one of its light atoms can be several times too low. The layer's copies are spectators, and whatever the equation names is added to them. Every structure has that same count, which stay whole on the slab but are arranged anew, and its energy is taken against the layer alone, as its own search arranged it, which needn't be the lowest way. What is added can squeeze the spectators into the rest of a small cell, which can cost more than on a wide face at this coverage. Only a metal atom that is added, bare or in a complex, may bond to spectators, and not if one of its ligands is their like. Any other bond to one counts as another species, and so as another step. Whether such a layer would form, or last at a process's temperature, isn't tested here.", "the_layer_alone_in_rev-vdW-DF2": {"copies_by_their_bonds": {"C to 1 Ir": 8}}, "known_errors": ["Against 9 binding energies of H, O and small molecules on Ru, Rh and Ir, derived from measurements, the mean absolute error was 0.33 eV (29% of the mean size) in rev-vdW-DF2, 0.49 (43%) in r²SCAN+rVV10, 0.33 (29%) in optB88-vdW and 0.29 (25%) in RPBE. In rev-vdW-DF2, all of them were too strong. RPBE's error is mostly that of NH₃ and two alkanes, which it binds too weakly or not at all. In rev-vdW-DF2, 7 differences between them of over 0.2 eV (0.61 on average) were 25% off, and 100% had the right sign. So rev-vdW-DF2 missed our pass mark (0.2 eV and 25%, with differences under 50% off and 85% right in sign). Trends between faces are barely tested. No measured case had a halogen, a precursor or a large ligand, or was on Mo or a compound.", "That check is of clean faces. Among spectators only two values were checked, water's binding among O on Ru and CO's barrier to burning among O on Rh (with 0.44 of a layer, against the measured 0.5), and the mean absolute error was 0.18 eV (20% of the mean size) in rev-vdW-DF2, 0.33 (37%) in r²SCAN+rVV10, 0.18 (21%) in optB88-vdW and 0.27 (30%) in RPBE. These are too few for a pass.", "A lower arrangement may exist. A fragment that is no step's reactant has seldom had such a start.", "Of 161 random states and tops on covered faces, a search twice as long from another seed found one lower by over 0.1 eV for 29 (18%), by 1.12 eV at most, and only a higher one for 25. It found one for 1 of the 2 that had none.", "In 14 random cases with no spin in the narrower cells, VASP's r²SCAN+rVV10 gave the saddles' heights over their two ends within 0.008 eV of this program's on average (1.0% of their mean size), and 0.04 eV at worst."], "search": "The learned potential PET-MAD relaxed 72 starts, and then 32 changes to the lowest. Another learned potential relaxed the lowest again. DFT relaxed 5 of the proposed structures.", "reaction": "NO(g) → NO*", "its_energy_eV": {"covered": {"rev-vdW-DF2": -1.84, "r²SCAN+rVV10": -1.87, "optB88-vdW": -1.75, "RPBE": -0.88, "range": "0.99 eV, 62% of their mean size (0.12 eV without RPBE)", "signs": "agree"}, "clean": {"rev-vdW-DF2": -2.24, "r²SCAN+rVV10": -2.26, "optB88-vdW": -2.15, "RPBE": -1.55}}, "rise_from_the_clean_face_eV": {"rev-vdW-DF2": 0.4, "r²SCAN+rVV10": 0.39, "optB88-vdW": 0.4, "RPBE": 0.67, "range": "0.28 eV, 60% of their mean size (0.01 eV without RPBE)", "signs": "agree"}, "in_rev-vdW-DF2": {"bonded": "N to 3 Ir", "bonded_on_the_clean_face": "N to 3 Ir", "bonds_to_the_slab_Å": {"N1–Ir(s)": [2.07, 2.07, 2.1]}, "own_bonds_Å": {"N1–O2": 1.22}, "bader_charge_e": -0.53, "bader_charges_e": {"N1": -0.15, "O2": -0.38}, "work_function_eV": {"the_layer_alone": 6.23, "with_it": 6.3}, "wavenumbers_cm-1": "163 174 323 407 419 1438", "to_the_nearest_spectators_Å": ["N1–C(l) 3.13", "N1–C(l) 3.16", "N1–C(l) 3.31"], "structure_Å": "N1 0.00 0.00 1.14; O2 0.00 0.02 2.36; Ir(s) -1.35 -0.80 -0.20; Ir(s) 1.39 -0.80 -0.22; Ir(s) 0.00 1.57 -0.22; C(l) 0.18 -3.06 1.80; C(l) 2.86 1.18 1.79; C(l) -2.68 1.82 1.82"}, "run_times": ["a search for a fragment's layers with the learned potential PET-MAD (136 atoms): 3,047 s on 16 vCPUs (AMD EPYC).", "anneals by molecular dynamics, and relaxations with a learned potential, and not DFT (112 atoms): 83 s on one shared H100.", "relaxations with a learned potential, and not DFT, 2 runs (112 to 114 atoms): 1 to 2 s each on one shared H100.", "rev-vdW-DF2 relaxation of a slab in our DFT code, 10 runs (112 to 114 atoms): 79 to 208 s each on 16 vCPUs (AMD EPYC).", "rev-vdW-DF2 single point on a slab in our DFT code, with a search for lower electronic states, 3 runs (112 to 114 atoms): 47 to 563 s each on 16 vCPUs (AMD EPYC).", "a search for a fragment's poses with the learned potential PET-MAD (98 atoms): 179 s on 16 vCPUs (AMD EPYC).", "a search for a fragment's poses among spectators with the learned potential PET-MAD (114 atoms): 307 s on 16 vCPUs (AMD EPYC).", "r²SCAN+rVV10 single point on a slab in our DFT code, with a search for lower electronic states, 2 runs (112 to 114 atoms): 240 to 358 s each on 16 vCPUs (AMD EPYC).", "optB88-vdW single point on a slab in our DFT code, with a search for lower electronic states, 2 runs (112 to 114 atoms): 72 to 179 s each on 16 vCPUs (AMD EPYC, Intel Xeon).", "RPBE single point on a slab in our DFT code, with a search for lower electronic states, 2 runs (112 to 114 atoms): 49 to 116 s each on 16 vCPUs (AMD EPYC, Intel Xeon).", "rev-vdW-DF2 force constants of an adsorbate by finite differences in our DFT code (114 atoms): 297 s on 16 vCPUs (AMD EPYC)."]}